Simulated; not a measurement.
{"formula": "Y2RhIr3Si4", "space_group": "P-4m2", "property": "orbital make-up of the electronic states", "method": {"name": "r²SCAN, with Löwdin's projections of the states", "program": "our DFT code", "known_error": "In our tests on 61 crystals, our DFT code and VASP agreed within 0.05 eV on a centre and 1 point on a share nine times in ten, but another choice of orbitals often changes a share by 10 to 60% of itself, and typically moves a centre by 0.1 eV, or by 0.3 for an early metal's d and 0.7 for a metal's p."}, "notes": ["Our DFT code projects the states on free atoms' orbitals, made orthogonal by Löwdin's method, and our own script averages over energy, so counts and shares are approximate.", "A shell's centre is the mean energy of the middle 80% of its filled states, over all its element's atoms, and its marks are the means around their 10% and 90% points. Its count includes its share of the bonds, so a formally empty shell has one too.", "Energies are from the Fermi level, and states are counted down to −12 eV, or −17 for Y 4d and Si 3p. A shell may have gaps between its marks, so its centre is a mean and needn't be a level. Weight in a distant band can pull a mark far out, and the centre too.", "Densities of states are of both spins, and are converged to about 5%, except beside narrow peaks and in dips. Those at the Fermi level are averaged over about 0.1 eV, so beside a steep edge they take in its tail.", "The rest of the states lies in shells that aren't named, such as most elements' outer s, or in no orbital, as between the atoms. Most metals' empty p shells aren't projected on, so their neighbours' counts and shares take in part of that weight.", "The d shell of Y is wide enough to take in part of the neighbours' states, so its weight in the filled states and at the Fermi level can be too high.", "These states are calculated without spin–orbit coupling, which would split Ir 5d."], "structure": {"cell": {"a": 4.109, "c": 9.802}, "sites": [["Y", "2g", 0, 0.5, 0.2546], ["Rh", "1a", 0, 0, 0], ["Ir", "1b", 0.5, 0.5, 0], ["Ir", "2g", 0, 0.5, 0.6293], ["Si", "1c", 0.5, 0.5, 0.5], ["Si", "1d", 0, 0, 0.5], ["Si", "2g", 0, 0.5, 0.8705]], "relaxed_in": "r²SCAN", "starting_structure": "a calculated one from the Alexandria database"}, "values": {"filled_shells": {"Y 4d": {"electrons_per_atom": 2.1, "centre_eV": -2.93, "lower_mark_eV": -8.0, "upper_mark_eV": -0.3}, "Rh 4d": {"electrons_per_atom": 8.4, "centre_eV": -3.25, "lower_mark_eV": -5.6, "upper_mark_eV": -1.6}, "Ir 5d": {"electrons_per_atom": 8.1, "centre_eV": -3.49, "lower_mark_eV": -5.9, "upper_mark_eV": -1.5}, "Si 3p": {"electrons_per_atom": 2.8, "centre_eV": -4.21, "lower_mark_eV": -7.0, "upper_mark_eV": -0.8}}, "states_at_the_fermi_level_per_eV_per_atom": 0.46, "mean_states_per_eV_per_atom_in_ranges_from_the_fermi_level": {"−1.5 to 0 eV": 0.48, "−0.3 to 0 eV": 0.52, "0 to 0.3 eV": 0.37, "0 to 1.5 eV": 0.39}, "shares_at_the_fermi_level_percent": {"Y 4d": 29, "Si 3p": 28, "Ir 5d": 25, "Rh 4d": 6, "the rest": 12}, "states_at_the_fermi_level_per_eV_per_atom_of_its_element": {"Y 4d": 0.68, "Rh 4d": 0.28, "Ir 5d": 0.39, "Si 3p": 0.32}}, "ground_state": {"method": "r²SCAN", "program": "our DFT code", "energy_above_hull_meV_per_atom": 30, "magnetic_order": "none"}, "notes_on_the_results": {"notes": ["Within 1.5 eV of the Fermi level the density of states, per eV and atom and averaged over about 0.1 eV, is highest (0.59) at +1.00 eV. Within 1.5 eV of the Fermi level it is lowest (0.31) at +0.35 eV.", "The remaining notes are on the crystal's structure and ground state.", "Another structure of this formula, one built by analogy with a form of Nd₂Ru₃RhSi₄, in space group P-4m2 too but with its atoms arranged differently, lies 30 meV per atom below the crystal."]}, "run_times": {"this_property": ["Our DFT code, r²SCAN single point with density of states (10 atoms, 324 k-points, 1,792-point k-mesh for the density of states): 18 s on 16 vCPUs (AMD EPYC)."]}}